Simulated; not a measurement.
{"formula": "CaLaTe2", "space_group": "P4/mmm", "property": "plasma frequency and Fermi velocity", "method": {"name": "r²SCAN+rVV10", "program": "The DFT code and BoltzTraP2 26.3.1", "known_error": "In our tests on 28 metals, its plasma frequencies missed the measured ones by 13% in the median and were mostly too high, most of all in the magnets Fe and FeSn, at 1.7 and 2.6 times the measured."}, "notes": ["BoltzTraP2 interpolated the bands from 160 irreducible k-points. The sums over the Fermi surface are at 300 K, without spin–orbit coupling. The plasma frequency is Drude's, unscreened. All electrons are taken to have one mean free path λ, which isn't calculated. Correlations that make electrons heavier are left out."], "structure": {"cell": {"a": 4.528, "c": 6.426}, "sites": [["Ca", "1a", 0, 0, 0], ["La", "1d", 0.5, 0.5, 0.5], ["Te", "1b", 0, 0, 0.5], ["Te", "1c", 0.5, 0.5, 0]], "relaxed_in": "r²SCAN+rVV10", "starting_structure": "a calculated one from the Alexandria database"}, "values": {"plasma_frequency_eV": 3.82, "rms_fermi_velocity_1e5_m_per_s": 7.11, "resistivity_times_mean_free_path_1e-16_ohm_m2": 24.3, "lowest_plasma_frequency_eV": 3.76, "highest_plasma_frequency_eV": 3.85, "resistivity_times_mean_free_path_along_best_axis_1e-16_ohm_m2": 23.9, "resistivity_times_mean_free_path_along_worst_axis_1e-16_ohm_m2": 25.2}, "ground_state": {"method": "r²SCAN+rVV10", "program": "dft", "energy_above_hull_meV_per_atom": 36, "magnetic_order": "none"}, "notes_on_the_results": {"notes": ["The plasma frequency is 3.85 eV in the ab plane and 3.76 along c, with a root mean square of 3.82. On their own k-mesh, these sums have 0.36 states per eV and atom at the Fermi level.", "The resistivity times λ is 23.9 × 10⁻¹⁶ Ω m² in the ab plane and 25.2 along c, with a harmonic mean of 24.3."]}, "run_times": {"this_property": ["r²SCAN+rVV10 single point with band energies, 2 runs (4 atoms, 360 k-points): 11 s (bands at 63 k-points) and 12 s (bands at 160 k-points) on 4 vCPUs (AMD EPYC).", "r²SCAN+rVV10 single point with band energies (4 atoms, 360 k-points, bands at 320 k-points): 7 s on 16 vCPUs (AMD EPYC).", "BoltzTraP2, band interpolation and Boltzmann transport, 2 runs (4 atoms, 3 bands): 4 s (63 irreducible k-points) and 5 s (160 irreducible k-points) on 4 vCPUs (AMD EPYC).", "Together these used 4.0 vCPU-minutes."]}}